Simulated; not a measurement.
{"material": "amorphous As₃₂Sb₁₅Te₂₉.₇S₂₃.₃", "family": "chalcogenide glasses", "design": {"Ge": 0, "As": 32, "Sb": 15, "Si": 0, "Ga": 0, "chalcogens": {"Te": 56, "S": 44}}, "nominal_atomic_percent": {"As": 32, "Sb": 15, "Te": 29.68, "S": 23.32}, "method": "One small cell of this glass, which a learned potential quenched from the melt. r²SCAN-D3 in the DFT code relaxed the atoms without spin, in a cell whose volume the potential had set, and HSE06 was run on the result. A gap lies between a cell's highest filled and lowest empty levels at Γ. The gap without tail states leaves about four orbitals per hundred atoms out of each band. The formation energy is from the elements' crystals, with no correction. The quench is many orders of magnitude faster than any real melt's, and the glass has no hydrogen or pores, so a deposited film may be denser or lighter. This composition may crystallise or unmix when it is really melted. In tests r²SCAN-D3 lowered the potential's resting cells by 20 to 75 meV/atom, so the potential's structures are approximate. No glass with Sb and without Ge was compared with measurements. In such selenides this potential has given Sb four Se at 2.72 Å, where measured Ge–Ga–Sb–Se glasses have three at 2.58 Å, so this network may be its artefact.", "check_against_measurements": "None of these values has been checked against measurements.", "atoms_in_the_cell": {"As": 26, "S": 19, "Sb": 12, "Te": 24}, "shows_crystalline_order": false, "formation_energy_ev_per_atom": -0.012, "r2scan_gap_ev": 0.938, "r2scan_gap_without_tail_states_ev": 1.389, "hse06_gap_ev": 1.292, "hse06_gap_without_tail_states_ev": 1.759, "relaxation": {"converged": true, "steps": 25, "energy_change_ev": -4.408, "largest_force_left_ev_per_angstrom": 0.078}, "structure_from_the_learned_potential": {"cubic_cell_side_angstrom": 13.519, "positions_angstrom": {"As": [[9.906, 13.207, 12.673], [2.053, 8.877, 6.594], [12.61, 8.978, 2.143], [4.915, 4.725, 9.008], [7.608, 11.783, 1.9], [4.75, 0.384, 5.976], [4.265, 7.74, 0.523], [2.287, 11.337, 6.574], [11.792, 10.825, 0.618], [8.254, 6.616, 8.259], [11.446, 2.639, 11.141], [5.274, 2.619, 11.718], [8.937, 4.287, 8.813], [6.157, 3.651, 7.073], [7.693, 12.112, 12.949], [12.496, 2.472, 5.064], [10.828, 5.113, 10.221], [3.519, 0.323, 0.2], [8.423, 9.83, 12.196], [12.112, 4.599, 6.4], [2.904, 2.479, 12.529], [0.6, 11.406, 13.513], [6.631, 6.957, 0.932], [11.581, 5.669, 3.337], [5.988, 1.292, 7.988], [5.22, 9.831, 13.111]], "S": [[6.399, 4.819, 0.322], [3.745, 6.78, 12.058], [4.409, 6.656, 7.879], [2.856, 3.966, 0.703], [6.244, 6.727, 3.192], [8.067, 0.502, 7.768], [13.002, 3.985, 8.378], [0.47, 8.301, 11.442], [9.254, 7.276, 5.062], [6.381, 0.167, 4.452], [11.946, 3.557, 13.12], [9.924, 3.882, 6.756], [9.788, 4.398, 2.897], [4.582, 3.396, 5.545], [3.367, 10.592, 12.116], [1.515, 5.475, 5.958], [1.222, 8.665, 1.449], [2.921, 3.669, 8.892], [3.381, 8.536, 4.844]], "Sb": [[3.869, 6.033, 5.46], [7.367, 8.694, 4.34], [8.242, 5.098, 4.695], [12.817, 1.596, 0.908], [1.447, 5.591, 8.395], [4.942, 3.683, 1.987], [13.004, 11.613, 5.611], [0.844, 6.818, 13.354], [11.886, 11.2, 8.271], [2.803, 8.662, 10.638], [8.449, 1.122, 5.408], [0.665, 1.024, 8.659]], "Te": [[4.882, 0.431, 10.308], [8.966, 1.866, 11.538], [7.158, 6.932, 10.634], [5.103, 10.917, 1.986], [11.566, 6.874, 0.852], [1.529, 11.755, 9.059], [0.723, 12.344, 2.511], [5.931, 9.355, 9.017], [2.718, 0.757, 2.681], [0.013, 3.865, 3.076], [7.958, 11.013, 9.849], [1.227, 1.376, 5.883], [11.048, 9.657, 11.895], [10.62, 7.554, 8.799], [5.965, 1.326, 0.501], [9.405, 10.595, 6.807], [11.455, 0.437, 8.32], [13.508, 13.502, 12.059], [9.982, 12.239, 4.663], [9.123, 5.584, 12.162], [4.981, 11.378, 6.856], [8.867, 9.472, 2.036], [13.16, 8.818, 5.436], [10.222, 0.591, 1.607]]}}, "structure_relaxed_by_dft": {"cubic_cell_side_angstrom": 13.519, "positions_angstrom": {"As": [[10.086, 13.356, 13.432], [2.289, 8.986, 6.317], [12.182, 8.867, 2.385], [4.988, 5.214, 8.611], [7.658, 11.678, 2.176], [4.959, 0.591, 5.914], [4.155, 7.578, 0.678], [2.567, 11.46, 6.291], [11.717, 10.914, 0.96], [8.733, 6.742, 8.679], [11.99, 2.406, 11.141], [4.953, 2.416, 11.404], [9.199, 4.396, 9.484], [6.284, 3.814, 6.973], [7.883, 12.305, 13.293], [12.35, 1.843, 5.613], [11.261, 4.81, 10.664], [2.703, 0.317, 12.901], [8.426, 10.092, 12.316], [12.224, 4.298, 6.161], [2.62, 2.688, 12.164], [0.583, 11.076, 0.377], [6.525, 6.713, 0.966], [11.653, 5.779, 3.093], [6.194, 1.48, 7.884], [5.24, 9.645, 13.341]], "S": [[6.324, 4.609, 0.267], [3.887, 6.733, 12.11], [4.73, 6.77, 6.99], [2.764, 3.78, 0.638], [6.363, 6.33, 3.196], [8.251, 0.753, 7.449], [13.124, 4.209, 8.261], [0.541, 8.272, 11.661], [9.082, 7.233, 5.366], [6.464, 0.604, 4.25], [12.451, 3.306, 13.164], [10.028, 4.072, 6.71], [9.803, 4.589, 2.814], [4.74, 3.538, 5.448], [3.458, 10.471, 12.231], [1.387, 5.735, 5.662], [0.887, 8.371, 2.05], [3.002, 4.137, 8.646], [3.509, 8.6, 4.532]], "Sb": [[3.708, 5.971, 4.83], [7.237, 8.458, 4.309], [8.48, 4.898, 4.903], [12.589, 1.66, 1.472], [1.403, 5.922, 8.077], [4.881, 3.295, 1.788], [12.645, 11.58, 6.5], [0.729, 6.819, 0.095], [10.645, 10.678, 8.476], [2.895, 8.574, 10.791], [8.722, 1.26, 5.049], [0.984, 1.008, 8.684]], "Te": [[3.915, 0.302, 10.279], [9.669, 1.104, 11.156], [7.444, 7.194, 10.883], [5.115, 10.997, 2.058], [11.415, 6.952, 0.631], [1.265, 11.601, 8.637], [1.128, 11.988, 2.854], [6.021, 9.089, 9.332], [2.086, 0.966, 2.189], [13.502, 3.939, 2.946], [7.58, 11.27, 10.089], [1.411, 1.43, 5.872], [11.053, 9.912, 12.092], [11.131, 7.875, 8.796], [5.742, 1.202, 0.159], [8.733, 10.719, 6.323], [11.664, 0.928, 8.011], [0.184, 13.18, 12.351], [10.139, 12.266, 4.56], [9.109, 4.755, 12.135], [5.124, 11.573, 6.773], [8.758, 9.294, 2.078], [13.281, 9.026, 5.444], [9.559, 1.613, 1.744]]}}, "run_times": ["a learned potential's quench at 0.5 K/ps in LAMMPS, 4 melts to a run, 4 runs (399 to 401 atoms): 4,748 to 5,291 s each on 4 vCPUs (AMD EPYC).", "a learned potential's quench of 6 small cells in LAMMPS (81 atoms): 152 s on 4 vCPUs (AMD EPYC).", "r²SCAN-D3 relaxation, 6 runs (81 atoms): 168 to 270 s each on 16 vCPUs (AMD EPYC, Intel Xeon).", "r²SCAN-D3 single point, 6 runs (81 atoms): 8 to 21 s each on 16 vCPUs (AMD EPYC, Intel Xeon).", "HSE06 single point, 6 runs (81 atoms): 24 to 40 s each on 16 vCPUs (AMD EPYC)."]}